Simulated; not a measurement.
{"formula": "C9H10N4O2S", "space_group": "P-1", "property": "refractive index and optical absorption", "method": {"name": "r²SCAN+rVV10 by independent particles, moved to HSE06's gap, without excitons, local fields, phonons or spin–orbit coupling", "program": "dft", "known_error": "In our tests on three crystals of molecules or rare-gas atoms the refractive index was 6 to 9% too high, partly because their relaxed cells are denser than the measured ones."}, "notes": ["Local fields, which are strong in a molecule or a molecular ion, would lower the index most along its bonds, and can halve the birefringence, though they hardly changed a carbonate's.", "The onsets rest on HSE06's gap, which is too narrow in such crystals, and leave out excitons, which lower a real edge and so take back much of that error, or reverse it. In our two tests, that gap lay 0.3 and 0.4 eV above the measured edge of absorption.", "Coordinates of k are in the reciprocal axes of the conventional cell.", "The remaining notes are on the crystal's structure and ground state.", "In a crystal of molecules, the gap in r²SCAN+rVV10 was typically 35 to 45% narrower than by G₀W₀ in our tests."], "structure": {"cell": {"a": 6.394, "b": 8.754, "c": 9.392, "alpha": 72.75, "beta": 78.12, "gamma": 82.7}, "sites": [["C", "2i", 0.0658, 0.156, 0.1773], ["C", "2i", 0.0989, 0.9149, 0.8601], ["C", "2i", 0.1291, 0.8985, 0.3545], ["C", "2i", 0.1331, 0.0792, 0.785], ["C", "2i", 0.1454, 0.6054, 0.566], ["C", "2i", 0.1985, 0.6445, 0.0418], ["C", "2i", 0.2279, 0.8232, 0.9698], ["C", "2i", 0.3467, 0.1185, 0.3315], ["C", "2i", 0.3434, 0.5768, 0.148], ["H", "2i", -0.0269, 0.6262, 0.5973], ["H", "2i", 0.0333, 0.6242, 0.0987], ["H", "2i", 0.1862, 0.5399, 0.481], ["H", "2i", 0.2267, 0.5794, 0.9559], ["H", "2i", 0.2156, 0.5422, 0.6655], ["H", "2i", 0.3069, 0.2689, 0.749], ["H", "2i", 0.2887, 0.1393, 0.4425], ["H", "2i", 0.3728, 0.0987, 0.8916], ["H", "2i", 0.3833, 0.2319, 0.2481], ["H", "2i", 0.4897, 0.0365, 0.3356], ["O", "2i", 0.1123, 0.296, 0.1257], ["O", "2i", 0.3642, 0.8832, 0.0085], ["N", "2i", 0.0198, 0.1688, 0.6776], ["N", "2i", 0.1823, 0.0515, 0.2857], ["N", "2i", 0.2802, 0.1559, 0.813], ["N", "2i", 0.4598, 0.5235, 0.2321], ["S", "2i", 0.2706, 0.7918, 0.498]], "relaxed_in": "r²SCAN+rVV10", "starting_structure": "a measured one from the Crystallography Open Database"}, "values": {"refractive_index_at_long_wavelengths": 1.81, "electronic_permittivity": 3.29, "refractive_index_at_589_nm": 1.87, "refractive_index_at_589_nm_by_polarisation": {"at 47° from c": 1.54, "at 26° from b": 1.93, "at 42° from a": 2.1}, "birefringence_at_long_wavelengths": 0.478, "birefringence_at_589_nm": 0.555, "abbe_number": 19, "onset_of_direct_absorption_at_1_per_μm_eV": 3.92, "onset_above_band_gap_eV": 0.06, "onset_of_direct_absorption_at_10_per_μm_eV": 4.03, "direct_absorption_at_589_nm_per_μm": 0, "efficiency_of_an_ideal_solar_cell_0.5_μm_thick_by_direct_absorption_percent": 0.1}, "ground_state": {"method": "r²SCAN+rVV10", "program": "dft", "energy_above_hull_meV_per_atom": 201, "magnetic_order": "none"}, "notes_on_the_results": {"notes": ["Every transition is moved up by 0.75 eV, which makes the least direct gap 3.92 eV, as in HSE06. The band gap in HSE06 is 3.86 eV, and without phonons nothing is absorbed between the two.", "The transition across r²SCAN+rVV10's least direct gap, at the zone-boundary point k = (0.5, 0.5, 0), is forbidden or nearly so: its Kane energy 2|p|²/m is under 0.01 eV. The first transition at that point whose mean Kane energy is 1 eV or more lies 0.24 eV higher.", "Some polarisation reaches 1 per μm at 3.92 eV, and at 4.47 eV all of them do, a spread of 0.54 eV. The first polarisation lies at 32° from c and the last at 42° from c, 69° apart.", "Up to 11 eV, the mean ε₂, smoothed by 0.1 eV, has 5 peaks, of which the lowest in energy and the most prominent are 3.5 at 4.3 eV, 2.1 at 5.9 eV, 2.0 at 6.7 eV and 3.8 at 9.2 eV.", "The remaining notes are on the crystal's structure and ground state.", "Its volume ends 6% smaller than in the measured structure from which it began. The calculation leaves out thermal and zero-point expansion."]}, "run_times": {"this_property": ["HSE06 single point with band energies (52 atoms, 12 k-points, bands at 7 k-points): 50 s on 16 vCPUs (Intel Xeon).", "r²SCAN+rVV10 single point with independent-particle optics (52 atoms, 45 k-points, 206 bands, k·p interpolation between the k-points): 54 s on 16 vCPUs (Intel Xeon).", "r²SCAN+rVV10 single point with independent-particle optics (52 atoms, 45 k-points, 1 k-point for the optics, 72 empty bands): 38 s on 16 vCPUs (Intel Xeon).", "Together these used 38 vCPU-minutes."]}}